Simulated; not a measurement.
{"formula": "Ba2V3O9", "space_group": "P2_1", "property": "lattice thermal conductivity", "of": {"temperature_K": 600}, "method": {"name": "the phonons' Boltzmann equation with three-phonon, four-phonon and isotope scattering but none by spins, and wave-like tunnelling between branches, on forces from r²SCAN+U", "program": "The DFT code, phono3py 4.13 and FourPhonon 1.3, with our own scripts for the force constants", "known_error": "In our tests near 300 K, some in PBEsol, crystals that were too anharmonic for this method or had imaginary modes came out at 0.3 to 4 times the measured value."}, "notes": ["The forces are those of the antiferromagnetic state that was calculated, at 0 K. Heat that the spins carry is left out, and so is their scattering of phonons. That scattering would lower the lattice's part, above all where the spins are disordered. In our test at 300 K, MnF₂, MnO and MnTe, and NiO and Fe₂O₃ with a U, came out at 0.7 to 1.4 times their measured conductivities, but Cr₂O₃ at 3.4 times.", "An element's sites are numbered in the order in which the structure lists them.", "Wavevectors q are in the reciprocal axes of the conventional cell.", "The remaining notes are on the crystal's structure and ground state.", "r²SCAN+U can choose the wrong magnetic order, or give one to a crystal that really has none.", "A U can give moments to a compound with one d electron that really has none, as it does the metal SrVO₃, and VO₂, whose ions really pair."], "caution": "Some of these results are doubtful; see the notes after them.", "values": {"conductivity_W_per_m_K": null}, "structure": {"cell": {"a": 8.344, "b": 5.884, "c": 9.366, "beta": 114.53}, "sites": [["Ba", "2a", 0.2045, 0, 0.0903], ["Ba", "2a", 0.2039, 0.5315, 0.7326], ["V", "2a", 0.0834, 0.5012, 0.3088], ["V", "2a", 0.4862, 0.5062, 0.183], ["V", "2a", 0.4771, 0.2289, 0.4909], ["O", "2a", 0.0095, 0.7384, 0.2003], ["O", "2a", 0.018, 0.2817, 0.1809], ["O", "2a", 0.0165, 0.9643, 0.5718], ["O", "2a", 0.2771, 0.5128, 0.0491], ["O", "2a", 0.3224, 0.5056, 0.425], ["O", "2a", 0.3397, 0.0113, 0.4253], ["O", "2a", 0.3788, 0.9902, 0.9074], ["O", "2a", 0.4818, 0.7605, 0.7019], ["O", "2a", 0.4738, 0.2537, 0.7018]], "relaxed_in": "r²SCAN+U (U = 1 eV on V)", "starting_structure": "a measured one from the Crystallography Open Database"}, "ground_state": {"method": "r²SCAN+U", "program": "dft", "energy_above_hull_meV_per_atom": 0, "magnetic_order": "antiferromagnetic"}, "notes_on_the_results": {"notes": ["The conductivity isn't settled, since at 600 K the calculated widths of its phonons are on average 11.9% of their frequencies, and we trust this perturbation theory only up to 8%. Without four-phonon scattering, whose calculated rates are unsure once they are so high, the mean width would be 6.5%. The fitted force constants give no imaginary phonon.", "The solution itself came to 0.72 W/(m K), as a mean over directions. That and the figures below may be far off, and count as no values. In our tests, crystals that were too anharmonic mostly came out at 0.4 to 0.9 times their measured conductivities, but CuI at 4 times. The force constants were fitted to the forces in 142 randomly displaced supercells, with Born charges found by perturbation theory with PBEsol+U, on the crystal as relaxed in that, with a U of 2.4 eV on V.", "By direction, the solution came to 0.63 W/(m K) along a, 0.83 along b and 0.75 along c, and its principal values are 0.60, 0.75 and 0.83. The lowest lies 1° from the normal to b and c.", "The heat capacity is 2.53 MJ/(m³ K). In displacements as large as classical thermal motion's, the cubic forces are 21% of the harmonic ones. The strongest bonds set that figure, which says little of a loosely held atom. Over all the modes, most of which carry little heat, the phonons' widths are on average 11.9% of their frequencies, and would be 6.5% without four-phonon scattering. Four-phonon collisions make 39% of the scattering of those that carry the heat.", "Half of the heat is carried by phonons below 71 cm⁻¹, and nine tenths below 710, in a spectrum that reaches 964 and whose widest gap runs from 510 to 691. Half is carried by free paths of over 0.52 nm, in modes that hold 3.2% of the heat capacity. Half is carried by phonons that are faster than 1.6 km/s, and half by those that live longer than 0.45 ps. These medians follow whichever modes still carry the heat, so more scattering can raise them.", "By frequency, in steps of 100 cm⁻¹ from zero, the shares of the heat are 56, 9, 7, 10, 7, 0, 0, 5 and 3%, with 2% above 900. By branch, counted from the lowest at each wavevector, the first 6 carry 22, 15, 6, 1, 2 and 2%, and the other 78 together 52%.", "These are the 8 modes with the largest shares of the heat on this mesh of 225 wavevectors, each with its number of equivalent wavevectors, its frequency, speed and lifetime, and their joint share: branch 1 at q = (1/5, 0, −1/5), ×2, 23 cm⁻¹, 2.5 km/s, 5.8 ps, 3.3%; branch 1 at q = (0, 0, 1/5), ×2, 19 cm⁻¹, 2.4 km/s, 5.9 ps, 3.0%; branch 2 at q = (0, 0, 1/5), ×2, 22 cm⁻¹, 2.6 km/s, 5.0 ps, 2.9%; branch 1 at q = (1/5, 0, 0), ×2, 23 cm⁻¹, 2.6 km/s, 4.5 ps, 2.7%; branch 2 at q = (1/5, 1/9, −1/5), ×4, 30 cm⁻¹, 2.5 km/s, 2.6 ps, 2.4%; branch 1 at q = (0, 1/9, 0), ×2, 16 cm⁻¹, 2.5 km/s, 5.3 ps, 2.2%; branch 2 at q = (1/5, 0, 0), ×2, 25 cm⁻¹, 2.6 km/s, 3.5 ps, 2.2%; branch 3 at q = (0, 1/9, 0), ×2, 31 cm⁻¹, 4.4 km/s, 1.4 ps, 1.9%. The modes nearest Γ also stand for the longer waves that the mesh misses, so their shares, and those of the lowest frequencies, depend on the mesh. The four-phonon rates are sampled at random, so the lifetime and share of a mode that is scattered mostly that way can be far off.", "It would be 24% higher without four-phonon scattering, the same with one isotope of each element, and the same by relaxation times, which treat every collision as resisting the flow. Tunnelling between modes gives 73% of it, or 0.53 W/(m K), which is left out of the shares of the heat above. Our own correction for the longest sound waves, which phono3py's mesh samples poorly, gives 4% of the conductivity. In grains of 100 nm, whose walls scatter every phonon, it is 0.72 W/(m K), or 100% as much. Of the heat in those grains, tunnelling aside, half is carried below 75 cm⁻¹ and nine tenths below 727, and the lowest three branches carry 41%. With the bulk crystal's tunnelling, the conductivity within such a grain is 0.62 W/(m K) along a, 0.82 along b and 0.74 along c. Tunnelling isn't calculated again for the mean values without four-phonon scattering, with one isotope of each element and in grains, but is held at 0.53 W/(m K).", "By the fitted force constants, the lowest optical mode at Γ is 45 cm⁻¹, with 67% of its kinetic energy on Ba (51% on Ba2 and 16% on Ba1) and 26% on O (11% on O3); and the lowest mode of the waves that double the cell, at q = (1/2, 1/2, 0), is 39 cm⁻¹, with 66% of its kinetic energy on Ba (64% on Ba2) and 25% on O. Under 40 cm⁻¹ the fit can be off by tens of cm⁻¹, and can hide a weak instability.", "At 600 K its phonons are strongly damped. Heat then also shifts their frequencies, which is left out, and can change the value by a third or more.", "A separate calculation of its harmonic spectrum, by frozen waves, found no imaginary mode at its own wavevectors.", "The remaining notes are on the crystal's structure and ground state.", "In rougher runs, whose k-points may differ, another magnetic order has nearly the lowest one's energy, and a gap in r²SCAN+U that is about 0.4 eV narrower."]}, "run_times": {"this_property": ["Drawing of randomly displaced supercells: 6 s on 4 vCPUs (Intel Xeon).", "r²SCAN+U single point, 23 runs (spin-polarised): from 4 s (84 atoms, 2×2×2 k-mesh) to 7 s (140 atoms, 6 k-points) on one H100 GPU, summing to 1.9 min.", "r²SCAN+U single point, 103 runs (spin-polarised): from 36 s (84 atoms, 6 k-points) to 8.4 min (140 atoms, 6 k-points) on 16 vCPUs, summing to 2.7 h.", "r²SCAN+U single point, 20 runs (spin-polarised): from 69 s (84 atoms, 6 k-points) to 18 min (112 atoms, 6 k-points) on 4 vCPUs, summing to 84 min.", "PBEsol+U single point, 2 runs (28 atoms, 24 k-points, spin-polarised): 24 to 55 s each on 4 vCPUs.", "PBEsol+U single point (28 atoms, 96 k-points, spin-polarised): 34 s on 16 vCPUs (AMD EPYC).", "PBEsol+U search for the lowest filling of the orbitals (28 atoms, 9 k-points, spin-polarised, light settings): 54 s on 4 vCPUs (Intel Xeon 6975P-C).", "PBEsol+U relaxation (28 atoms, 24 k-points, spin-polarised, 7 steps): 1.9 min on 4 vCPUs (Intel Xeon 6975P-C).", "PBEsol+U single point with band energies, 2 runs (28 atoms, 96 k-points, spin-polarised): 74 s (bands at 111 k-points) and 77 s (bands at 93 k-points) on 16 vCPUs (AMD EPYC).", "PBEsol+U DFPT permittivity and Born charges with their ground state (28 atoms, 48 k-points, 64-point k-mesh for the field's response in a reduced basis, spin-polarised): 7.2 min on 16 vCPUs (AMD EPYC).", "phono3py and FourPhonon, phonon Boltzmann transport with three-phonon scattering and randomly sampled four-phonon processes, after a fit of force constants to given forces (28 atoms, 225 three-phonon q-points): 20 min on 32 vCPUs (Intel Xeon).", "Together these used 62 vCPU-hours and 1.9 min of an H100."]}}